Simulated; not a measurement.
{"formula": "Hf5Ti5Ge6", "space_group": "Amm2", "property": "Bader charges", "method": {"name": "r²SCAN, with Bader's analysis of the density", "program": "our DFT code", "known_error": "In our tests on over 100 crystals, our DFT code's and VASP's mean charges of an element differed by 0.01 e in the median, and by about 0.3 e at most, in perchlorates, where our DFT code's match a calculation with all the electrons."}, "notes": ["Sites are numbered by element in the order of the structure's list, and are given only where an element's atoms differ by 0.05 e or more.", "A Bader charge is not an oxidation state: in a salt it's usually smaller, and in an alloy it also counts how the atoms share the space.", "Our own script averages the atoms' charges, and gives any maximum of the density on a bond between two like atoms of a non-metal or metalloid to those atoms.", "Electrons between the atoms, as in an electride, count as an atom's unless the density has a maximum there.", "The values leave out spin–orbit coupling."], "values": {"mean_charges_e": {"Hf": 1.13, "Ti": 1.1, "Ge": -1.86}, "charges_of_unlike_sites_e": {"Hf1": 1.09, "Hf2": 1.13, "Hf3": 1.15, "Ti1": 1.18, "Ti2": 1.08}, "mean_basin_volumes_Å3": {"Hf": 16.9, "Ti": 11.4, "Ge": 22.7}}, "structure": {"cell": {"a": 5.311, "b": 13.361, "c": 7.817}, "sites": [["Hf", "2a", 0, 0, 0], ["Hf", "4d", 0, 0.123, 0.3769], ["Hf", "4e", 0.5, 0.1243, 0.1288], ["Ti", "2b", 0.5, 0, 0.5142], ["Ti", "8f", 0.2503, 0.1673, 0.754], ["Ge", "2a", 0, 0, 0.6487], ["Ge", "2b", 0.5, 0, 0.8547], ["Ge", "4d", 0, 0.1986, 0.0553], ["Ge", "4e", 0.5, 0.1941, 0.4529]], "relaxed_in": "r²SCAN", "starting_structure": "a calculated one from the Alexandria database"}, "ground_state": {"method": "r²SCAN", "program": "our DFT code", "energy_above_hull_meV_per_atom": 2, "magnetic_order": "none"}, "run_times": {"this_property": ["Our DFT code, r²SCAN single point with Bader charges (16 atoms, 336 k-points): 54 s on 16 vCPUs (Intel Xeon)."]}}